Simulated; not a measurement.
{"step": "Al(C2H5)Cl* → Al(C2H5)* + Cl*", "face": "θ-CuAl₂(101)", "about": "Part of a network of reactions for the thermal atomic layer deposition of CuAl2 on itself. The slab was cut from the crystal at rev-vdW-DF2's lattice (a = 6.044, c = 4.870 Å), and is 6.3 Å thick, with its lowest 42% of atoms held and Al and Cu outermost. In rev-vdW-DF2 its surface energy is 20% above that of the lowest face that was tried, (001), at chemical potentials midway between those of the film's equilibria with its two neighbouring solids. In rev-vdW-DF2's tests of this slab with Cl, CO and an adatom, a finer k-mesh than the energies' moved an energy of adsorption by up to 0.03 eV (2.5%), a wider cell (where the site was the same) by 0.01 eV (1.1%), and more held layers by 0.11 eV (10.4%), where the percentages are of those energies' mean size. By rev-vdW-DF2's static energies this ending would take up more Al even at the film's Al-poor limit, so a lone fragment here binds to a face that would probably be partly covered. The film is taken to be this form of the crystal, though it may grow in another, or be amorphous.", "method": "Plane-wave PAW DFT in our DFT code. rev-vdW-DF2 made the structures and vibrations, from starts that learned potentials proposed, and r²SCAN+rVV10, optB88-vdW and RPBE are single points on those structures. optB88-vdW is close kin to rev-vdW-DF2, so their agreement shows little, and RPBE has no dispersion, so it binds large fragments too weakly. A star marks what is adsorbed. Each fragment is alone in its cell on a clean face, where a film that grows is crowded and rough. Energies are electronic, with no zero-point energy unless they say so. The slab is Al48Cu24, with its lowest 30 atoms held, in a cell of 1.41 nm² by 25 Å, with a dipole correction. Its k-mesh is 2×2 shifted for structures and 3×3 shifted for energies, which are extrapolated from a Gaussian smearing of 0.2 eV. Each energy had a search for lower electronic states. rev-vdW-DF2's also tested for a magnet, and the other methods have spin only where it found one. Wavenumbers are with the slab held still, so by the reduced mass the stretch of a bond to one of its atoms is too low, by up to about half where that atom is much the lighter. Reactants and products are each at their lowest found, and apart, from runs that aren't among those timed here. Atoms count as bonded within 1.22 times the sum of their covalent radii plus 0.1 Å, and hollows of different stacking aren't told apart.", "search": "The learned potential PET-MAD began 18 scans and 40 guesses with the bonds half made, and refined the lowest, which it also tried at 24 other places. Another learned potential climbed from 32 copies of the lowest tops. DFT tried 4 of the lowest paths, and a lower one may exist. Moves between sites and conformers are taken to be faster than the step. One calculator jumped between all these structures, which is the likely cause of any warning on its trajectory's energy.", "known_errors": ["Against 15 barriers of small molecules on Ru, Rh, Ir and NiAl, derived from measurements (three are those of functionals that match molecular beams, one of them RPBE), the mean absolute error was 0.41 eV (46% of the mean size) in rev-vdW-DF2, 0.50 (55%) in r²SCAN+rVV10, 0.35 (39%) in optB88-vdW and 0.16 (18%) in RPBE. On average rev-vdW-DF2 put the 7 from the gas 0.56 eV (77%) too low, the 5 splittings on the surface 0.29 eV (31%) too low and the 3 recombinations 0.28 eV (22%) too high. In rev-vdW-DF2, 29 differences between them of over 0.2 eV (0.87 on average) were 58% off, and 86% had the right sign. So rev-vdW-DF2 missed our pass mark (0.2 eV and 25%, with differences under 50% off and 85% right in sign). RPBE met it. Trends between faces are barely tested. No measured case had a halogen, a precursor or a large ligand, or was on Mo or a silicide.", "In all 26 whole reactions that were checked against tabulated enthalpies (of metal halides, carbonyls and RuO₄), all four methods put the way from the gaseous precursor to the film too far uphill, by a mean 1.6 to 1.9 eV a molecule (47% to 57% of the mean size). Their spread doesn't show this error, and how it's shared among the steps is unknown.", "A random 162 steps were searched again on PET-MAD alone, about three times as hard and from another seed. In rev-vdW-DF2 its top was over 0.1 eV lower (about 14% of a typical barrier) in 24, and that much higher in 11. Only 10 of the lower ones were converged saddles that lead to the products, and those were at most 0.5 eV lower.", "As a test of the program alone, VASP made r²SCAN+rVV10 single points on the same structures for 1099 steps of smaller fragments without spin. Its barriers differed from our DFT code's by a mean 0.004 eV (0.6% of their mean size), and by at most 0.03."], "outcome": "The top is a saddle that was converged on DFT's forces, with a negative curvature along its mode. DFT relaxations from its two sides gave the structures before and after it. Those could stop at 0.05 eV/Å, so either may be a shelf and no true minimum.", "top_above_the_reactants_eV": {"rev-vdW-DF2": 0.25, "r²SCAN+rVV10": 0.18, "optB88-vdW": 0.32, "RPBE": 0.25, "range": "0.14 eV, 56% of their mean size (0.14 eV without RPBE)"}, "reaction_energy_eV": {"rev-vdW-DF2": 0.0, "r²SCAN+rVV10": -0.18, "optB88-vdW": 0.09, "RPBE": -0.07, "range": "0.27 eV, of values near zero (0.27 eV without RPBE)", "signs": "differ"}, "rates": {"about": "By transition-state theory, at kT/h over the highest in free energy of the top and the two sides, with no tunnelling, diffusion or count of equivalent paths. Where two fragments meet, a constant is per site, and is to be multiplied by both coverages. The adsorbate's atoms vibrate harmonically on a rigid slab, with imaginary modes and those under 50 cm⁻¹ raised to that, which understates the entropy of what is loosely bound.", "°C": [200, 300, 400], "forward": {"rev-vdW-DF2_zero_point_change_to_the_top_eV": -0.01, "rev-vdW-DF2_prefactor_over_the_top_at_300_°C_per_s": "1.1e+12", "log10_rate_constant_per_s": {"rev-vdW-DF2": [9.5, 10.0, 10.3], "r²SCAN+rVV10": [10.2, 10.5, 10.8], "optB88-vdW": [8.8, 9.4, 9.8], "RPBE": [9.4, 9.9, 10.2], "range": [1.4, 1.1, 1.0], "range_without_RPBE": [1.4, 1.1, 1.0]}}, "backward": {"rev-vdW-DF2_zero_point_change_to_the_top_eV": 0.0, "rev-vdW-DF2_prefactor_over_the_top_at_300_°C_per_s": "1.0e+12", "log10_rate_constant_per_s": {"rev-vdW-DF2": [9.4, 9.8, 10.2], "r²SCAN+rVV10": [8.2, 8.9, 9.3], "optB88-vdW": [9.6, 10.0, 10.3], "RPBE": [8.6, 9.2, 9.6], "range": [1.4, 1.1, 1.0], "range_without_RPBE": [1.4, 1.1, 1.0]}}}, "in_rev-vdW-DF2": {"apart": {"Al(C2H5)Cl*": "Al to 1 Al and 1 Cu; Cl to 1 Al", "Al(C2H5)*": "Al to 5 Al and 1 Cu", "Cl*": "Cl to 1 Al and 1 Cu"}, "along_the_path": {"before": {"eV_against_the_top_on_the_structures_mesh": -0.01, "parting_Al1–Cl9_Å": 2.51, "bonded": "Al to 3 Al and 1 Cu; Cl to 1 Al"}, "top": {"eV_against_the_top_on_the_structures_mesh": 0.0, "parting_Al1–Cl9_Å": 2.82, "bonded": "Al to 3 Al and 1 Cu; Cl to 1 Al"}, "after": {"eV_against_the_top_on_the_structures_mesh": -0.1, "parting_Al1–Cl9_Å": 3.92, "bonded": "Al to 3 Al and 1 Cu; Cl to 1 Al and 1 Cu"}}, "at_the_top": {"bonds_to_the_slab_Å": {"Al1–Cu(s)": [2.51], "Al1–Al(s)": [2.75, 2.77, 2.94], "Cl9–Al(s)": [2.24]}, "own_bonds_Å": {"Al1–C2": 1.99, "C2–H3": 1.1, "C2–H4": 1.1, "C2–C5": 1.53, "C5–H6": 1.1, "C5–H7": 1.1, "C5–H8": 1.1, "Al1–Cl9": 2.82}, "bader_charge_e": -0.2, "bader_charges_e": {"Al1": 1.28, "C2": -0.64, "H3": 0.0, "H4": -0.0, "C5": 0.03, "H6": -0.0, "H7": -0.01, "H8": -0.02, "Cl9": -0.83}, "work_function_eV": {"clean": 4.6, "with_it": 4.53}, "d_band_centre_of_the_bonded_atoms_when_clean_eV": -3.3, "largest_move_of_a_slab_atom_Å": 0.76, "wavenumbers_cm-1": "40i 39 73 89 93 108 148 183 219 249 271 564 586 892 926 988 1138 1208 1359 1387 1435 1444 2909 2919 2962 2970 2981", "structure_Å": "Al1 0.00 0.00 1.08; C2 -0.37 0.45 2.98; H3 -1.44 0.26 3.17; H4 0.18 -0.30 3.58; C5 0.02 1.87 3.39; H6 -0.17 2.05 4.46; H7 -0.55 2.63 2.82; H8 1.09 2.07 3.21; Cl9 -1.13 -2.49 1.79; Al(s) 0.09 -0.41 -1.83; Al(s) -1.95 1.04 -0.59; Cu(s) 2.10 -0.45 -0.22; Al(s) 1.36 2.06 -0.12; Al(s) -2.25 -2.19 -0.13"}}, "notes_on_the_results": {"doubts": ["The top moves an atom of the slab by 0.76 Å, so it doesn't simply lie on the face as that was cut."]}, "run_times": ["a search for a fragment's poses with the learned potential PET-MAD (81 atoms): 542 s on 16 vCPUs (AMD EPYC).", "a search for a step's saddles with the learned potential PET-MAD (81 atoms): 835 s on 16 vCPUs (AMD EPYC).", "rev-vdW-DF2 search for a saddle and its ends in our DFT code, with the learned potential PET-MAD choosing the steps, 2 runs (81 atoms): 204 to 652 s each on 16 vCPUs (Intel Xeon).", "rev-vdW-DF2 relaxation of a slab in our DFT code (72 atoms): 53 s on 16 vCPUs (Intel Xeon).", "rev-vdW-DF2 single point on a slab in our DFT code, with a search for lower electronic states, 3 runs (72 to 81 atoms): 18 to 295 s each on 16 vCPUs (AMD EPYC, Intel Xeon).", "r²SCAN+rVV10 single point on a slab in our DFT code, with a search for lower electronic states, 2 runs (72 to 81 atoms): 265 to 322 s each on 16 vCPUs (Intel Xeon).", "optB88-vdW single point on a slab in our DFT code, with a search for lower electronic states, 2 runs (72 to 81 atoms): 32 to 86 s each on 16 vCPUs (AMD EPYC, Intel Xeon).", "RPBE single point on a slab in our DFT code, with a search for lower electronic states, 2 runs (72 to 81 atoms): 27 to 64 s each on 16 vCPUs (AMD EPYC).", "searches for saddles and their ends with a learned potential, and not DFT (81 atoms): 8 s on one shared H100.", "rev-vdW-DF2 force constants of an adsorbate by finite differences in our DFT code, 2 runs (81 atoms): 300 to 566 s each on 16 vCPUs (AMD EPYC, Intel Xeon)."]}